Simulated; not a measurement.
{"formula": "RuTe2", "space_group": "Pnnm", "property": "point defect", "of": {"defect": "I on Te's site"}, "method": {"name": "HSE06 supercell at one k-point, with the atoms held where r²SCAN left them after a search in PBEsol, and corrected for its size", "program": "VASP 6.6.1, with our DFT code for the band gap and the permittivities, our DFT code for the step to the valence-band top, our DFT code for the search for higher spins, and pydefect 0.10.1 for the correction", "known_error": "Twenty donors' levels were 0.13 eV from measured ones on average, but the eight deeper than 0.1 eV were 0.3 off and the worst 1.2. Any check of this hybrid's levels against measurement, here or in the notes, used r²SCAN's step from the supercell's highest filled level to the valence-band top. None was repeated with the hybrid's own step, which is used here. That step is calculated in our DFT code, and is taken to be the same in VASP."}, "notes": ["Charges from +1 to −1 were calculated, in a supercell of 48 atoms whose images lie 10.7 Å apart. There, at one mean-value k-point, away from Γ, VASP relaxed ten defect structures with PBEsol, and then, with r²SCAN, the best at each charge that the defect held. A relaxation stops, often at its first step in the second functional, once it is predicted to gain under 4 meV more in the first or 8 meV in the second, and that gain is counted. One that runs out of steps may have up to 50 meV left. The size correction (after Kumagai and Oba) uses a static permittivity of 19 to 28 by axis.", "Only the nearest neighbours are listed, so longer bonds may be left out."], "caution": "The crystal's structure or ground state is in some doubt; see the notes after the results.", "values": {"host_band_gap_eV": 1.08, "stable_charges": [1, 0, -1], "transition_levels": [{"charges": "+1/0", "above_valence_band_eV": 0.55, "below_conduction_band_eV": 0.53}, {"charges": "0/-1", "above_valence_band_eV": 0.94, "below_conduction_band_eV": 0.14}]}, "structure": {"cell": {"a": 5.334, "b": 6.441, "c": 4.039}, "sites": [["Ru", "2a", 0, 0, 0], ["Te", "4g", 0.2196, 0.3671, 0]], "relaxed_in": "r²SCAN", "starting_structure": "a measured one from the Crystallography Open Database"}, "ground_state": {"method": "r²SCAN", "program": "our DFT code", "energy_above_hull_meV_per_atom": 0, "magnetic_order": "none"}, "notes_on_the_results": {"notes": ["VASP then ran HSE06 on three of the defect's structures and on the perfect cell, with the atoms held. Those are the states that were stable in r²SCAN or might become so, and the hybrid hasn't tested any other charge. The valence-band top is the perfect cell's highest level, moved by HSE06's own step from its k-point to the true top, and the gap of 1.1 eV is HSE06's by our DFT code. These values leave out spin–orbit coupling, which narrows the ground state's gap by 0.06 eV. The step from the perfect cell's highest filled level to the valence-band top is 0.47 eV, by two HSE06 runs in our DFT code on r²SCAN's structures: the perfect supercell at its one k-point, and the crystal's own cell on a k-mesh. Having only one k-point shifts that level, usually downwards through the exact exchange, and counting the step from it cancels that error.", "As the Fermi level rises through the gap, the defect's charge goes from +1 to 0, then −1. (+1/0) lies 0.55 eV above the valence-band top and 0.53 eV below the conduction-band bottom. (0/−1) lies 0.94 eV above the valence-band top and 0.14 eV below the conduction-band bottom.", "Counting from the valence-band top, the study from r²SCAN's energies, in the same gap, has (+1/0) at 0.68 eV; (0/−1) at 0.97 eV.", "At a charge of +1, it has 3 Ru at 2.64 to 2.68 Å and 1 Te at 3.04 Å, where Te had 3 Ru at 2.65 Å and 1 Te at 2.90 Å. At a charge of 0, with one unpaired electron and 34% of the atoms' spin on one Te, it has 3 Ru at 2.66 to 2.69 Å and 1 Te at 3.19 Å, where Te had 3 Ru at 2.65 Å and 1 Te at 2.90 Å. At a charge of −1, it has 3 Ru at 2.69 Å, where Te had 3 Ru at 2.65 Å and 1 Te at 2.90 Å (of which 1 Te is now 3.27 Å away).", "Where a closed shell's last filled and first empty orbitals lay close in energy and were at least partly localised, our DFT code relaxed it in r²SCAN both without spin and as a triplet. For the charge of −1, where they lay 0.21 eV apart, the triplet puts an electron into the conduction band, and so isn't counted as a state of the defect; its total energy is 0.06 eV higher than the closed shell's. With the true, wider gap the defect might hold such a triplet, so the spin at −1 is unsure in r²SCAN. Our DFT code then ran HSE06 on both spins, each held at its own structure in r²SCAN. In HSE06 the triplet at −1 puts a carrier into a band. At the closed shell's structure instead, the triplet puts a carrier into a band. No state with opposed spins and no net moment was sought.", "The remaining notes are on the crystal's structure and ground state.", "Without spin–orbit coupling, a narrow gap in r²SCAN of a compound of Sb, Te, Hg or Tl can be too wide as well as too narrow."]}, "run_times": {"this_property": ["Our DFT code, r²SCAN single point (6 atoms, 72 k-points): 5 s on 4 vCPUs (Intel Xeon 6975P-C).", "Our DFT code, HSE06 single point with band energies (6 atoms, 128 k-points, bands at 5 k-points): 91 s on 16 vCPUs (AMD EPYC).", "Our DFT code, r²SCAN single point with band energies (6 atoms, 180 k-points, bands at 4 k-points): 10 s on 4 vCPUs (Intel Xeon Platinum 8488C).", "Our DFT code, r²SCAN DFPT Γ-point phonons, permittivity and Born charges with their ground state (6 atoms, 160 k-points, further k-points of its own for the field's response): 82 s on 4 vCPUs (AMD EPYC 9R45).", "pydefect, finite-size charge corrections, 15 runs: 2 to 4 s each on 4 vCPUs, summing to 45 s.", "Our DFT code, r²SCAN relaxation of a supercell's atoms, to compare its spins, 2 runs (48 atoms, 1 k-point): 4.8 min (9 steps) and 25 min (spin-polarised, 13 steps) on 4 vCPUs (Intel Xeon).", "Our DFT code, HSE06 single point of a supercell, to compare its spins, 3 runs (48 atoms, 1 k-point): from 89 s to 3.5 min (spin-polarised) on 4 vCPUs (Intel Xeon), summing to 8.2 min.", "Our DFT code, HSE06 single point of the perfect supercell for the step to the valence-band top (48 atoms, 1 k-point): 20 s on 16 vCPUs (Intel Xeon).", "Our DFT code, HSE06 single point with band edges for the step to the valence-band top (6 atoms, 120 k-points): 10 s on 16 vCPUs (Intel Xeon).", "Its runs, timed or not, include those on the perfect crystal, and the semilocal search for the defect's structures."]}}